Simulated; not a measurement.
{"formula": "La12SnSi6", "space_group": "Im-3", "property": "magnetic ground state among collinear orders", "method": {"name": "r²SCAN", "program": "dft", "known_error": "On metals with no moment on V to Ni or in an f shell in our tests, it told rightly whether a magnet has a net moment or is an antiferromagnet in 4 of 7, gave moments to 7 of 18 that have no magnetic order, and made weak magnets' moments several times too large. Its competing phases and elements may have used any of our builds. Put on one zero, their energies agreed within 0.13 meV per atom in nine of ten, but about one magnetic run in fifty ended in another state."}, "notes": ["The values leave out spin–orbit coupling."], "structure": {"cell": {"a": 10.53}, "sites": [["La", "24g", 0, 0.1895, 0.298], ["Sn", "2a", 0, 0, 0], ["Si", "12e", 0.1112, 0, 0.5]], "relaxed_in": "r²SCAN", "starting_structure": "a calculated one from the Alexandria database"}, "values": {"magnetic_order": "none", "kind_of_order_is_decided_in_this_method": true, "net_moment_μB_per_formula_unit": 0.0}, "ground_state": {"method": "r²SCAN", "program": "dft", "energy_above_hull_meV_per_atom": 53}, "notes_on_the_results": {"notes": ["No lower state came from starting with parallel spins. The first, coarse run had moments, which died in the relaxation."]}}